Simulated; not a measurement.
{"material": "amorphous LaAlO₃", "defect": "Sb in place of Al", "method": "These results are calculated by density functional theory, in the hybrid HSE06 unless a key names another functional. The film is modelled by 6 periodic cells, with no surface, which were chosen from 8 for a low energy and a wide gap. First the learned potential PET-MAD-S 1.6 quenched them from the melt at about 60 K/ps, with springs to keep hot anions from pairing. r²SCAN then aged each by keeping whichever of over 100 local disturbances lowered it, and r²SCAN+rVV10 relaxed it to zero stress. Plain r²SCAN then relaxed its atoms once more. Each site is a random Al atom of a cell. The film only relaxes about the defect, and isn't melted or annealed with it, so an impurity that was there during growth may be bonded otherwise. Our plane-wave PAW DFT code relaxed each charge at fixed volume and spin, first in r²SCAN (500 eV) from distorted starts and from the neighbouring charges' structures, and then in HSE06 (450 eV) from the best of those, at the k-point (¼, ¼, ¼), with Γ too for the band edges. Spin–orbit coupling and zero-point motion are left out. Charged cells have Kumagai and Oba's correction, and vertical levels that of Gake et al., both in our own code, with the film's dielectric constants from perturbation theory in r²SCAN, at Γ in one to three of its cells.", "known_error": "In our tests, mostly on vacancies, H and main-group guests in oxides and nitrides, a site's thermodynamic level in HSE06 moved by 0.05 eV in VASP at the same structures (root mean square), by 0.2 in a cell four times as large, and by 0.2 with 60% more starts, which moved a mean of six sites by 0.1. Most hardly moved, and a few by 1 eV or more. Those starts moved HSE06's vertical levels by 0.4 eV, and formation energies in both HSE06 and r²SCAN by 0.2, apart from two sites in Si₃N₄. Where we compared them, HSE06's gaps of such cells lay from about 1.5 eV under measured ones (SiO₂ and AlN) to about 1 over (Nb₂O₅), so whether a level near an edge is in a real film's gap isn't settled.", "check_against_measurements": "In HSE06, eleven vertical levels in amorphous oxides were 0.9 eV from measured absorption, photoemission and detrapping energies (root mean square), which misses our bar of 0.6, though an absorption also has the attraction that these leave out. The error in a change was 1.2 eV, against 2.1 for predicting none. HSE06's thermodynamic levels in two silicate glasses failed against redox potentials in melts: under 80% of pairs were in order, and changes were worse than predicting none. A melt compensates each charge and these cells don't, and the errors follow the defect's charge, by about 1 eV for each unit.", "definitions": "A level is the Fermi level at which two relaxed charges are equal in energy, whatever barrier lies between them. A vertical level keeps the atoms of its first charge, and has no attraction between electron and hole. Each method's edges are its own highest filled and lowest empty levels of the same cell with nothing added. They can be tail states, and they and the film's own traps can lie on the miscoordinated atoms that a fast quench leaves. U is the level at which a charge gains an electron less that at which it loses one. It is given only at sites where every carrier is on or beside the defect, and the spin on the Sb changes in both steps with no bond between anions made or broken, so its mean needn't be the difference of the mean levels. A carrier counts as spread if under about half of it lies in a sphere of 15 atoms' volume. So small a cell can't hold a shallow, hydrogen-like state. A state with no unpaired electron is spin-restricted. Each method has its own state of each charge, which is the lowest that it found, except that one with a spread carrier has to be 0.7 eV lower to count, and one with a carrier trapped elsewhere 0.5 eV. Charges that weren't tried can be lower, as the film itself can trap further carriers. A bond is any contact within 0.45 Å of the covalent radii's sum that no third atom bridges at over 80°. Formation energies have the Fermi level at the method's own valence edge, and exchange atoms with rhombohedral Sb and fcc Al. They leave out what the glass itself gained, where undoing the defect shows a gain. If the Sb held all the change, its formal valence would be the charge plus 3. An atom's spin or share is that in its Voronoi cell.", "charges_tried": ["+2", "+1", "0", "−1"], "site": "4 of 6", "place_angstrom": [3.85, 4.18, 2.3], "bonds_of_the_Al_that_was_there_in_r2scan": "O at 1.76, O at 1.77, O at 1.78, O at 1.83 Å", "the_host_cells_atoms_by_number_of_bonds_in_r2scan": {"Al": {"4": 18, "5": 3}, "La": {"5": 1, "6": 6, "7": 10, "8": 4}, "O": {"3": 24, "4": 37, "5": 2}}, "structure_before_relaxing_made_from_the_r2scan_host": {"lattice_angstrom": [[11.902, 0.351, 0.035], [0.346, 11.219, -0.423], [0.026, -0.409, 11.36]], "positions_angstrom": {"Al1": [9.3, 8.89, 8.03], "Al2": [11.75, 7.16, 7.25], "Al3": [11.86, 4.49, 6.2], "Al4": [4.35, 1.67, 6.8], "Al5": [8.43, 8.56, 0.82], "Al6": [2.98, 4.96, 9.39], "Al7": [7.0, 9.37, 9.69], "Al8": [6.9, 2.57, 5.66], "Al9": [3.5, 7.81, 3.26], "Al10": [11.81, 8.93, 9.89], "Al11": [4.44, 10.61, 8.64], "Al12": [4.52, 2.49, 10.44], "Al13": [7.47, 3.2, 0.11], "Al14": [6.92, 3.77, 2.6], "Al15": [9.24, 3.97, 4.76], "Al16": [11.14, 1.96, 3.05], "Al17": [2.06, 10.48, 10.51], "Al18": [3.44, 1.39, 0.8], "Al19": [4.9, 1.44, 3.65], "Al20": [9.99, 2.93, 9.36], "La21": [5.13, 9.78, 1.43], "La22": [1.77, 1.89, 4.65], "La23": [2.36, 7.33, 0.39], "La24": [8.06, 5.72, 7.54], "La25": [3.8, 4.68, 5.91], "La26": [9.76, 8.42, 4.97], "La27": [6.03, 10.13, 5.41], "La28": [9.62, 0.05, 11.1], "La29": [11.67, 9.86, 2.2], "La30": [1.97, 9.15, 6.77], "La31": [8.18, 0.57, 3.15], "La32": [9.5, 5.98, 2.02], "La33": [11.05, 5.88, 10.09], "La34": [6.25, 5.96, 11.46], "La35": [5.01, 7.25, 8.21], "La36": [10.38, 0.74, 6.16], "La37": [7.34, 1.38, 8.5], "La38": [1.22, 1.65, 8.37], "La39": [0.93, 6.02, 3.69], "La40": [6.2, 6.78, 4.0], "La41": [1.05, 3.59, 0.58], "O42": [6.67, 6.02, 9.24], "O43": [5.27, 9.36, 9.53], "O44": [6.36, 11.12, 3.05], "O45": [8.87, 2.27, 10.58], "O46": [7.46, 8.31, 5.11], "O47": [4.96, 0.54, 7.99], "O48": [7.23, 2.28, 1.58], "O49": [0.37, 2.91, 2.79], "O50": [3.19, 5.73, 7.82], "O51": [6.2, 2.88, 10.28], "O52": [7.64, 4.69, 0.99], "O53": [12.26, 10.57, 10.26], "O54": [4.11, 6.01, 10.33], "O55": [9.74, 10.0, 6.77], "O56": [2.66, 10.66, 8.82], "O57": [8.08, 4.72, 3.63], "O58": [3.86, 3.14, 0.79], "O59": [9.28, 10.05, 1.13], "O60": [11.23, 5.34, 0.81], "O61": [9.39, 4.5, 8.97], "O62": [1.52, 5.15, 10.35], "O63": [2.8, 2.41, 6.84], "O64": [12.05, 8.43, -0.02], "O65": [2.43, 5.17, 1.93], "O66": [9.97, 7.36, 7.38], "O67": [11.64, 3.03, 9.91], "O68": [3.3, 3.22, 9.47], "O69": [9.7, 1.56, 8.29], "O70": [3.51, 6.43, 4.32], "O71": [8.2, 3.64, 6.13], "O72": [6.38, 2.58, 3.97], "O73": [10.9, 7.7, 3.02], "O74": [7.8, 10.93, 9.62], "O75": [3.91, 0.74, 2.31], "O76": [11.94, 5.48, 7.62], "O77": [9.17, 7.18, 0.04], "O78": [2.93, 9.75, 0.13], "O79": [1.45, 4.36, 5.23], "O80": [5.48, 4.82, 2.44], "O81": [4.25, 0.88, 5.23], "O82": [11.83, 2.78, 6.47], "O83": [4.68, 8.94, 3.89], "O84": [0.63, 7.84, 8.44], "O85": [10.08, 10.42, 3.91], "O86": [5.85, 6.05, 6.28], "O87": [10.1, 9.11, 9.56], "O88": [4.31, 0.71, 10.6], "O89": [1.86, 8.15, 2.77], "O90": [4.45, 7.54, 1.73], "O91": [7.6, 8.51, 8.27], "O92": [3.75, 3.02, 3.64], "O93": [6.97, 8.97, -0.08], "O94": [0.71, -0.14, 6.87], "O95": [4.27, 9.36, 7.08], "O96": [5.56, 2.94, 6.74], "O97": [7.63, 7.64, 2.16], "O98": [1.78, 1.26, 0.33], "O99": [10.35, 1.06, 1.81], "O100": [12.06, 0.73, 3.94], "O101": [12.3, 7.82, 5.73], "O102": [7.41, 0.93, 6.06], "O103": [10.54, 5.09, 5.1], "O104": [9.74, 2.4, 4.11], "Sb105": [3.85, 4.18, 2.3]}}, "gap_in_hse06_ev": 5.37, "gap_in_r2scan_ev": 4.31, "levels": [{"charges": "+2/+1", "above_valence_edge_in_hse06_ev": 3.0, "below_conduction_edge_in_hse06_ev": 2.37, "above_valence_edge_in_r2scan_ev": 2.21}, {"charges": "+1/0", "above_valence_edge_in_hse06_ev": 2.22, "below_conduction_edge_in_hse06_ev": 3.15, "above_valence_edge_in_r2scan_ev": 1.46}, {"charges": "0/−1", "above_valence_edge_in_hse06_ev": 4.58, "below_conduction_edge_in_hse06_ev": 0.79, "above_valence_edge_in_r2scan_ev": 3.8}, {"charges": "+2/0", "above_valence_edge_in_hse06_ev": 2.61, "below_conduction_edge_in_hse06_ev": 2.76, "above_valence_edge_in_r2scan_ev": 1.83}], "vertical_levels": [{"from_charge": "+2", "to_charge": "+1", "above_valence_edge_in_hse06_ev": 4.78, "below_conduction_edge_in_hse06_ev": 0.59}, {"from_charge": "+1", "to_charge": "+2", "above_valence_edge_in_hse06_ev": 0.93, "below_conduction_edge_in_hse06_ev": 4.44}, {"from_charge": "+1", "to_charge": "0", "above_valence_edge_in_hse06_ev": 3.92, "below_conduction_edge_in_hse06_ev": 1.45}, {"from_charge": "0", "to_charge": "+1", "above_valence_edge_in_hse06_ev": 0.77, "below_conduction_edge_in_hse06_ev": 4.6}, {"from_charge": "−1", "to_charge": "0", "above_valence_edge_in_hse06_ev": 2.16, "below_conduction_edge_in_hse06_ev": 3.21}], "u_by_charge_in_hse06_ev": {"+1": -0.78, "0": 2.36}, "states_in_hse06": [{"charge": "+2", "unpaired_electrons": 0, "lowest_of_the_charges_tried_at_fermi_levels": "below 2.61 eV", "formation_energy_in_r2scan_ev": 2.01, "correction_included_in_hse06_ev": 0.75, "bonds_of_the_added_Sb": "O at 1.88, O at 1.88, O at 1.88, O at 2.02, O at 2.04 Å", "unpaired_electrons_tried_in_either_method": [0], "starts": {"HSE06": 1, "r²SCAN": 9}, "largest_force_ev_per_angstrom": 0.006, "relaxed_positions_of_atoms_that_moved_over_0.15_angstrom": {"Al14": [7.04, 3.66, 2.54], "Al19": [4.99, 1.21, 3.66], "La21": [5.08, 9.85, 1.03], "La25": [3.79, 4.63, 6.09], "La39": [0.76, 6.07, 3.75], "La41": [0.91, 3.55, 0.51], "O43": [5.28, 9.44, 9.69], "O44": [6.32, 10.92, 3.0], "O48": [7.34, 2.18, 1.53], "O65": [2.22, 5.23, 1.82], "O69": [9.65, 1.67, 8.14], "O70": [3.73, 5.96, 3.85], "O80": [5.62, 4.8, 2.3], "O83": [4.6, 8.52, 4.34], "O89": [1.9, 8.01, 2.85], "O90": [4.47, 7.69, 1.7], "O92": [3.7, 3.07, 3.78], "O95": [4.27, 9.36, 7.23], "Sb105": [3.78, 4.45, 2.51]}}, {"charge": "+1", "unpaired_electrons": 1, "carriers": "on or beside the defect", "formation_energy_in_r2scan_ev": 4.22, "correction_included_in_hse06_ev": 0.26, "bonds_of_the_added_Sb": "O at 1.90, O at 1.99, O at 2.00, O at 2.12, O at 2.17 Å", "atoms_with_most_spin": [{"atom": "Sb105", "spin": 0.38}, {"atom": "O80", "spin": 0.18, "from_the_added_atom_angstrom": 2.0, "bonds": "Al at 1.78, Sb at 1.99, La at 2.44 Å"}, {"atom": "O65", "spin": 0.17, "from_the_added_atom_angstrom": 2.0, "bonds": "Sb at 2.00, La at 2.42, La at 2.44, La at 2.55 Å"}], "unpaired_electrons_tried_in_either_method": [1], "starts": {"HSE06": 1, "r²SCAN": 17}, "largest_force_ev_per_angstrom": 0.017, "relaxed_positions_of_atoms_that_moved_over_0.15_angstrom": {"Al14": [7.05, 3.6, 2.62], "Al15": [9.34, 3.81, 4.79], "Al18": [3.43, 1.53, 0.87], "Al19": [5.11, 1.05, 3.65], "La21": [5.08, 9.85, 0.97], "La27": [6.02, 10.02, 5.59], "La31": [8.23, 0.41, 3.19], "La34": [6.38, 5.97, 11.33], "La39": [0.81, 6.06, 3.79], "La41": [0.9, 3.53, 0.55], "O43": [5.29, 9.45, 9.71], "O44": [6.4, 10.79, 2.98], "O48": [7.34, 2.16, 1.55], "O52": [7.49, 4.62, 1.0], "O57": [8.33, 4.44, 3.52], "O60": [10.99, 5.13, 0.59], "O65": [2.0, 5.28, 1.83], "O67": [11.67, 2.89, 9.83], "O70": [3.56, 6.14, 3.89], "O72": [6.42, 2.32, 3.92], "O80": [5.73, 4.74, 2.95], "O83": [4.54, 8.65, 4.39], "O90": [4.46, 7.75, 1.77], "O91": [7.55, 8.66, 8.19], "O92": [3.48, 3.29, 3.62], "O95": [4.29, 9.36, 7.29], "O98": [1.76, 1.26, 0.48], "O102": [7.31, 0.82, 6.1], "O104": [9.8, 2.2, 4.26], "Sb105": [3.83, 4.69, 2.38]}}, {"charge": "0", "unpaired_electrons": 0, "carriers": "on or beside the defect", "lowest_of_the_charges_tried_at_fermi_levels": "above 2.61 eV and below 4.58 eV", "formation_energy_in_r2scan_ev": 5.68, "bonds_of_the_added_Sb": "O at 1.94, O at 2.10, O at 2.17, O at 2.20, O at 2.28, La at 3.70 Å", "other_minima": [{"uncorrected_energy_over_this_in_hse06_ev": 0.2, "unpaired_electrons": 0}], "unpaired_electrons_tried_in_either_method": [0, 2], "starts": {"HSE06": 2, "r²SCAN": 37}, "largest_force_ev_per_angstrom": 0.048, "relaxed_positions_of_atoms_that_moved_over_0.15_angstrom": {"Al8": [6.93, 2.41, 5.69], "Al9": [3.5, 7.97, 3.28], "Al14": [6.99, 3.64, 2.79], "Al15": [9.38, 3.8, 4.8], "Al18": [3.37, 1.54, 0.94], "Al19": [5.17, 0.97, 3.68], "La21": [5.08, 9.92, 0.91], "La22": [1.79, 2.06, 4.52], "La24": [8.1, 5.65, 7.39], "La25": [3.95, 4.66, 5.78], "La27": [6.07, 9.99, 5.71], "La31": [8.26, 0.42, 3.14], "La34": [6.35, 6.04, 11.3], "La40": [6.23, 6.97, 3.93], "O42": [6.76, 6.08, 9.12], "O43": [5.29, 9.45, 9.7], "O44": [6.45, 10.74, 2.9], "O45": [8.8, 2.4, 10.64], "O47": [4.88, 0.6, 8.09], "O49": [0.18, 3.01, 2.81], "O52": [7.27, 4.69, 1.13], "O55": [9.91, 9.95, 6.73], "O56": [2.6, 10.78, 8.89], "O57": [8.43, 4.4, 3.49], "O58": [3.65, 3.24, 0.69], "O60": [10.97, 5.13, 0.55], "O63": [2.86, 2.41, 6.66], "O65": [1.98, 5.4, 1.79], "O69": [9.6, 1.5, 8.39], "O70": [3.53, 6.28, 3.9], "O72": [6.47, 2.21, 4.0], "O74": [7.76, 11.05, 9.75], "O80": [5.74, 4.68, 3.5], "O81": [4.41, 0.75, 5.24], "O83": [4.56, 8.74, 4.42], "O88": [4.22, 0.71, 10.75], "O90": [4.48, 7.88, 1.77], "O91": [7.55, 8.8, 8.13], "O92": [3.36, 3.45, 3.49], "O95": [4.25, 9.39, 7.31], "O98": [1.7, 1.25, 0.56], "O100": [12.22, 0.74, 3.81], "O102": [7.35, 0.8, 6.24], "O103": [10.51, 5.06, 5.26], "O104": [9.83, 2.18, 4.29], "Sb105": [3.95, 4.84, 2.28]}}, {"charge": "−1", "unpaired_electrons": 1, "carriers": "on or beside the defect", "lowest_of_the_charges_tried_at_fermi_levels": "above 4.58 eV", "formation_energy_in_r2scan_ev": 9.48, "correction_included_in_hse06_ev": -0.07, "bonds_of_the_added_Sb": "O at 1.97, O at 2.00, La at 3.62 Å", "atoms_with_most_spin": [{"atom": "Sb105", "spin": 0.51}], "other_minima": [{"uncorrected_energy_over_this_in_hse06_ev": 0.14, "unpaired_electrons": 1}], "unpaired_electrons_tried_in_either_method": [1], "starts": {"HSE06": 2, "r²SCAN": 35}, "largest_force_ev_per_angstrom": 0.016, "relaxed_positions_of_atoms_that_moved_over_0.15_angstrom": {"Al1": [9.15, 8.95, 8.12], "Al2": [11.54, 7.21, 7.28], "Al4": [4.42, 1.69, 6.55], "Al6": [3.06, 5.39, 9.41], "Al7": [6.96, 9.51, 9.84], "Al8": [6.86, 2.65, 5.43], "Al9": [3.29, 8.01, 3.5], "Al11": [4.47, 10.72, 8.45], "Al12": [4.66, 2.82, 9.92], "Al13": [7.6, 3.12, -0.16], "Al14": [7.16, 3.69, 2.36], "Al18": [3.66, 1.68, 0.32], "Al19": [4.99, 1.4, 3.32], "Al20": [10.13, 2.91, 9.19], "La21": [4.99, 9.76, 1.38], "La23": [2.24, 7.31, 0.58], "La24": [7.99, 5.58, 7.58], "La25": [3.69, 4.86, 6.34], "La26": [9.62, 8.49, 5.02], "La27": [5.99, 10.21, 5.27], "La30": [2.08, 8.81, 6.84], "La32": [9.58, 5.96, 1.88], "La35": [5.17, 7.48, 8.33], "La36": [10.61, 0.64, 6.11], "La37": [7.56, 1.09, 8.26], "La38": [1.33, 1.36, 8.36], "La39": [0.8, 6.2, 3.95], "O43": [5.27, 9.67, 9.61], "O44": [6.35, 11.06, 2.91], "O45": [9.04, 2.16, 10.38], "O47": [5.11, 0.5, 7.65], "O48": [7.52, 2.2, 1.36], "O50": [3.08, 6.4, 7.93], "O51": [6.41, 2.76, 9.94], "O52": [7.7, 4.61, 0.75], "O54": [4.12, 6.39, 10.44], "O55": [9.31, 10.16, 6.88], "O56": [2.7, 10.46, 8.85], "O57": [8.38, 4.52, 3.36], "O58": [3.91, 3.42, 0.19], "O60": [10.95, 4.99, 0.44], "O61": [9.51, 4.5, 8.88], "O63": [2.84, 2.25, 6.84], "O65": [1.49, 5.53, 1.91], "O66": [9.78, 7.4, 7.42], "O67": [11.79, 2.88, 9.71], "O68": [3.86, 3.94, 8.85], "O69": [9.74, 1.72, 7.96], "O70": [2.95, 7.07, 4.94], "O71": [8.12, 3.76, 5.94], "O72": [6.46, 2.54, 3.69], "O73": [10.74, 7.69, 3.1], "O75": [4.44, 0.87, 1.64], "O78": [2.88, 9.73, 0.28], "O80": [5.8, 4.85, 2.38], "O81": [4.26, 0.92, 4.95], "O82": [11.98, 2.69, 6.44], "O83": [4.59, 9.11, 3.82], "O84": [0.48, 7.78, 8.5], "O88": [4.13, 1.09, 9.92], "O89": [1.7, 8.34, 2.85], "O90": [4.23, 7.29, 2.12], "O91": [7.48, 8.53, 8.46], "O92": [3.73, 2.75, 3.28], "O94": [0.73, -0.41, 6.97], "O96": [5.47, 3.07, 6.39], "O97": [7.52, 7.51, 2.1], "O98": [1.96, 1.31, 0.2], "O99": [10.41, 0.9, 1.93], "O101": [11.98, 8.02, 5.82], "O102": [7.34, 1.0, 5.8], "O104": [9.84, 2.28, 4.21], "Sb105": [3.84, 4.64, 2.73]}}]}